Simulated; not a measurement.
{"material": "A free film of monoclinic (P2₁/c) HfO2 with (-111) faces, 6 layers of cations thick, at its crystal's own lattice, with 2 × (H2O taken up) on each face of the cell", "series": ["A free film of monoclinic (P2₁/c) HfO2 with (-111) faces, 6 layers of cations thick, at its crystal's own lattice, with both faces ended alike. What changes is the ending.", "A free film of monoclinic (P2₁/c) HfO2 with (-111) faces, at its crystal's own lattice, with 2 × (H2O taken up) on each face of the cell. What changes is the thickness.", "A free film of a compound in the phase monoclinic (P2₁/c) with (-111) faces, 6 layers of cations thick, at its crystal's own lattice, with 2 × (H2O taken up) on each face of the cell. What changes is the compound.", "A free film of HfO2 with faces that come from the fluorite cube's {111}, 6 layers of cations thick, at its crystal's own lattice, with 2 × (H2O taken up) on each face of the cell. What changes is the phase and its face."], "method": "Plane-wave PAW DFT in VASP 6.6.1, with static nuclei and a 600 eV cutoff, on a neutral periodic film of Hf24O52H8 with 14 Å of vacuum and a dipole correction. It was cut from the crystal's r²SCAN+rVV10 structure (indexed on a cell of 5.087, 5.183 and 5.249 Å at 90.0°, 99.3° and 90.0°), with a face of 6.693 × 7.262 Å at 63.7°. Energies are on a 1×2 k-mesh that is shifted off Γ. Levels are on a 2×2 one with Γ, which can miss a band's edge, and so are HSE06's energies, as differences from r²SCAN+rVV10's. One-shot HSE06 is HSE06's energy and levels on r²SCAN+rVV10's orbitals, without self-consistency. There is no vibrational energy, substrate or electrode. The learned potential PET-MAD, with an electrostatic term of ours, relaxed 543 arrangements of a face on 1 cut of the crystal, with the inside held, and then 48 whole films. With its steps, r²SCAN+rVV10 relaxed 3 structures, and this is the lowest that keeps the phase. The others ended +0.11 and +0.11 eV from it. No larger cell was searched, and no other phase unless the film fell into it. Every atom was free, with no symmetry. The other functionals' values are single points on that structure and on its crystal's. By our own marks, a film keeps its phase if at most a twentieth of its middle layers' bonds break, as few are new, and as vectors they lie within 0.42 Å of the crystal's on average. A bond that moves by over 1.2 Å counts as broken.", "known_errors": ["r²SCAN+rVV10's adsorption energies of water, with no vibrations, against 10 heats measured on oxides' powders: 39% off on average (our mark is 25%), and 10 are too large in size; the changes between them are 59% off (mark 50%), and 26 of 33 go the right way. This missed our marks.", "r²SCAN+rVV10's adsorption energies of water and ammonia, with no vibrations, against 6 from thermal desorption off single faces of TiO2 and MgO: 24% off on average (our mark is 25%), and 5 are too large in size; the changes between them are 40% off (mark 50%), and 6 of 6 go the right way. This met our marks.", "r²SCAN+rVV10's surface energies with water, against 7 measured on powders: 62% off on average (our mark is 25%), and 0 are too large in size; the changes between them are 92% off (mark 50%), and 13 of 17 go the right way. This missed our marks.", "The crystals' ionisation energies in HSE06, one-shot or self-consistent, against 9 from photoemission on oxides and GaN: 7% off on average (our mark is 10%), and 3 are too large in size; the changes between them are 71% off (mark 50%), and 24 of 27 go the right way. This missed our marks.", "A search with twice the effort, from another seed, found a lower form, by over 0.02 J/m², in 3 of 34 films with an ending or moved ions that keep their phase. The largest gain was 0.09 J/m², or 8% of their mean surface energy.", "The records give the forms so found, but a film with no such start may have missed as much.", "With hydrogen on the faces, the levels depend on which of several nearly tied arrangements is lowest. In 33 of our first 94 watered films with several forms, those within 0.1 eV of each other differed by over 0.5 eV in the vacuum's step, and by up to 1.9 eV, or 30% of an ionisation energy.", "In PBEsol, Quantum ESPRESSO's energies for each area differ from VASP's by 1.1% on average, in 82 of our bare films.", "On average over the 348 of our bare HfO2 films that had both, one-shot HSE06 differs from self-consistent HSE06 by 0.3% in the energy for each area, +0.05 eV (+0.6%) in the ionisation energy and +0.13 eV (+2.5%) in the gap.", "Another code, our DFT code, with its own PAW files, puts the polar, antipolar and tetragonal crystals' r²SCAN+rVV10 energies over the monoclinic's within 2.1 meV per cation of VASP's, and within 3.5%."], "thickness_at_the_crystal's_density_nm": 1.88, "r²SCAN+rVV10_phase": "Of the 78 bonds that its middle has as cut, it has broken 0, and it has made 0 new. As vectors they lie 0.03 Å from the crystal's. The coordination there is 6.7. So it keeps its phase.", "energies": {"about": "The film's energy over that of its crystal and the gases, for the area of its two faces, so it's their mean. The cell takes up 4 H2O, as free molecules at 0 K.", "surface_energy_J_per_m2": {"r²SCAN+rVV10": 0.352, "r²SCAN": 0.221, "PBEsol": 0.17, "LDA": 0.112, "one-shot HSE06": 0.227, "spread_as_percent_of_the_main_value": 68}, "the_compound's_usual_phase": "monoclinic (P2₁/c)", "the_film's_energy_over_that_phase's_crystal_and_the_gases_meV_per_cation": {"r²SCAN+rVV10": 79.8, "r²SCAN": 50.2, "PBEsol": 38.5, "LDA": 25.3, "one-shot HSE06": 51.3}, "coverage": "4.59 × (H2O taken up) per nm²", "energy_of_the_change_from_the_bare_film_eV": {"for": "each (H2O taken up)", "r²SCAN+rVV10": -1.566, "r²SCAN": -1.415, "PBEsol": -1.37, "LDA": -1.744, "one-shot HSE06": -1.228, "methods_agree_on_the_sign": "yes"}}, "r²SCAN+rVV10_stress": {"about": "The film's stress beyond its crystal's, as the mean of its two faces. It's positive where a face would shrink, and x is along the cell's first axis.", "surface_stress_N_per_m": {"xx": 1.8, "yy": 2.11, "xy": -0.68}}, "levels_eV": {"the_top's_vacuum_over_the_bottom's": {"r²SCAN+rVV10": 0.0, "r²SCAN": 0.0, "PBEsol": 0.0, "LDA": 0.0}, "about_the_edges": "Against the vacuum beside each face. The film's own edges are its last filled and first empty levels, wherever in the film they lie. The crystal's edges are those of the bulk, placed by the mean potential at the middle layers' cations, so they leave out surface states and confinement.", "the_film's_own_edges": {"r²SCAN+rVV10": {"top": {"ionisation_energy": 6.5, "electron_affinity": 1.89}, "bottom": {"ionisation_energy": 6.51, "electron_affinity": 1.89}, "gap": 4.61}, "one-shot HSE06": {"top": {"ionisation_energy": 7.24, "electron_affinity": 1.43}, "bottom": {"ionisation_energy": 7.24, "electron_affinity": 1.43}, "gap": 5.81}}, "the_crystal's_edges": {"r²SCAN+rVV10": {"top": {"ionisation_energy": 6.5, "electron_affinity": 1.95}, "bottom": {"ionisation_energy": 6.51, "electron_affinity": 1.95}, "gap": 4.56}, "one-shot HSE06": {"top": {"ionisation_energy": 7.24, "electron_affinity": 1.49}, "bottom": {"ionisation_energy": 7.24, "electron_affinity": 1.49}, "gap": 5.75}}, "change_in_the_crystal's_ionisation_energy_from_the_bare_film_as_the_faces'_mean": {"r²SCAN+rVV10": -0.78, "one-shot HSE06": -0.78, "methods_agree_on_the_sign": "yes"}}, "r²SCAN+rVV10_structure": {"about": "Coordinations are Hoppe's effective ones, with their weighted bond lengths. An anion's charge is Bader's, with its hydrogens'. A face's anions are those down to 1.2 Å under its outer layer of cations.", "space_group_within_0.05_A": "P-1", "its_cut_leaves_two_like_faces": true, "the_crystal": {"coordination": 6.8, "bond_A": 2.125, "bader_charge_e": 2.65, "anions": ["4 O on 3 cations at 2.08 Å, -1.30 e", "4 O on 4 cations at 2.19 Å, -1.35 e"]}, "layers_of_cations_from_the_top": {"coordination": [6.5, 6.8, 6.7, 6.7, 6.8, 6.5], "bond_A": [2.128, 2.124, 2.123, 2.123, 2.124, 2.128], "bader_charge_e": [2.65, 2.66, 2.65, 2.65, 2.66, 2.65]}, "spacings_between_them_A": [3.138, 3.141, 3.14, 3.141, 3.138], "their_changes_from_the_crystal's_percent": [0.1, 0.2, 0.1, 0.2, 0.1], "each_face's_anions_and_any_foreign_ones_inside": {"top": ["4 O on 3 cations at 2.12 Å, -1.32 e", "2 O on 4 cations at 2.17 Å, -1.35 e", "1 OH on 1 cation at 2.09 Å, -0.69 e", "1 OH on 2 cations at 2.19 Å, -0.69 e", "1 OH2 on 1 cation at 2.27 Å, +0.02 e"], "bottom": ["4 O on 3 cations at 2.12 Å, -1.32 e", "2 O on 4 cations at 2.17 Å, -1.35 e", "1 OH on 1 cation at 2.09 Å, -0.69 e", "1 OH on 2 cations at 2.19 Å, -0.69 e", "1 OH2 on 1 cation at 2.27 Å, +0.02 e"]}, "cell_A": [[6.693, 0.0, 0.0], [3.221, 6.509, 0.0], [0.0, 0.0, 34.8]], "fractional_positions": {"H": "0.2510 0.3907 0.7990; 0.6899 0.4832 0.7949; 0.9446 0.3303 0.7932; 0.4186 0.9898 0.7765; 0.0025 0.5220 0.2235; 0.4772 0.1806 0.2069; 0.7321 0.0278 0.2052; 0.1713 0.1198 0.2010", "O": "0.7896 0.3386 0.7919; 0.1847 0.3238 0.7832; 0.4752 0.8566 0.7639; 0.8616 0.9641 0.7482; 0.4006 0.5071 0.7434; 0.0918 0.1406 0.7279; 0.8207 0.5236 0.7254; 0.4993 0.1622 0.7074; 0.0573 0.6853 0.6991; 0.4192 0.8091 0.6898; 0.7851 0.2362 0.6714; 0.1550 0.3418 0.6603; 0.7132 0.8673 0.6547; 0.3932 0.5154 0.6399; 0.1160 0.8925 0.6302; 0.8001 0.5386 0.6163; 0.3595 0.0617 0.6106; 0.7170 0.1828 0.6002; 0.0983 0.5904 0.5801; 0.4557 0.7123 0.5698; 0.0147 0.2371 0.5643; 0.6972 0.8841 0.5514; 0.4203 0.2598 0.5390; 0.1022 0.9071 0.5264; 0.6626 0.4308 0.5202; 0.0190 0.5545 0.5093; 0.4025 0.9570 0.4907; 0.7588 0.0808 0.4798; 0.3193 0.6045 0.4736; 0.0011 0.2518 0.4610; 0.7243 0.6274 0.4486; 0.4068 0.2745 0.4357; 0.9658 0.7993 0.4302; 0.3232 0.9212 0.4199; 0.7046 0.3287 0.3998; 0.0620 0.4498 0.3894; 0.6214 0.9730 0.3837; 0.3055 0.6191 0.3698; 0.0284 0.9961 0.3601; 0.7083 0.6442 0.3453; 0.2665 0.1697 0.3397; 0.6363 0.2755 0.3286; 0.0025 0.7021 0.3102; 0.3643 0.8260 0.3009; 0.9222 0.3493 0.2926; 0.6009 0.9879 0.2746; 0.3297 0.3707 0.2721; 0.0209 0.0044 0.2566; 0.5598 0.5474 0.2518; 0.9461 0.6550 0.2361; 0.2374 0.1867 0.2168; 0.6322 0.1724 0.2081", "Hf": "0.2122 0.8284 0.7323; 0.7360 0.2758 0.7297; 0.1783 0.3798 0.7243; 0.7033 0.8288 0.7158; 0.5137 0.2050 0.6458; 0.0407 0.6492 0.6374; 0.4728 0.7545 0.6322; 0.9956 0.2028 0.6260; 0.8181 0.5726 0.5548; 0.3421 0.0208 0.5478; 0.7749 0.1237 0.5429; 0.3010 0.5708 0.5349; 0.1205 0.9408 0.4651; 0.6466 0.3879 0.4571; 0.0795 0.4907 0.4522; 0.6034 0.9390 0.4452; 0.4259 0.3088 0.3740; 0.9487 0.7571 0.3678; 0.3809 0.8623 0.3626; 0.9078 0.3065 0.3542; 0.7182 0.6826 0.2842; 0.2432 0.1316 0.2757; 0.6855 0.2356 0.2703; 0.2093 0.6829 0.2677"}}, "run_times": ["a crystal's r²SCAN+rVV10 relaxation in VASP, with steps from PET-MAD (12 atoms): 473 s on 16 vCPUs (AMD EPYC).", "a search of the faces with the learned potential PET-MAD, 5 runs (72 to 84 atoms): 205 to 496 s each on 16 vCPUs (AMD EPYC, Intel Xeon).", "a film's r²SCAN+rVV10 relaxation in VASP, with steps from PET-MAD, 4 runs (72 to 84 atoms): 1,172 to 1,382 s each on 16 vCPUs (AMD EPYC).", "relaxations with the learned potential PET-MAD, 2 runs (72 to 84 atoms): 53 to 61 s each on 8 vCPUs (AMD EPYC).", "a film's single points in VASP, in r²SCAN+rVV10, r²SCAN, PBEsol and the LDA, with Bader's charges by critic2, 2 runs (72 to 84 atoms): 1,291 to 2,094 s each on 16 vCPUs (AMD EPYC, Intel Xeon).", "a film's one-shot HSE06 single point in VASP, after one in r²SCAN+rVV10, 2 runs (72 to 84 atoms): 1,144 to 1,446 s each on 32 vCPUs (AMD EPYC).", "a crystal's single points in VASP, in r²SCAN+rVV10, r²SCAN, PBEsol and the LDA, with Bader's charges by critic2 (12 atoms): 213 s on 8 vCPUs (AMD EPYC).", "a crystal's one-shot HSE06 single point in VASP, after one in r²SCAN+rVV10, 2 runs (12 atoms): 135 to 283 s each on 8 vCPUs (AMD EPYC).", "a crystal's single points in VASP, in r²SCAN+rVV10, r²SCAN, PBEsol and the LDA, with Bader's charges by critic2 (12 atoms): 176 s on 16 vCPUs (AMD EPYC).", "a molecule's r²SCAN+rVV10 relaxation in VASP, and its single points in the other functionals (3 atoms): 457 s on 16 vCPUs (AMD EPYC)."]}